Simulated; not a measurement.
{"formula": "WO3", "space_group": "P4/nmm", "property": "band gap's change with temperature", "method": {"name": "the non-adiabatic theory of Allen, Heine and Cardona, with r²SCAN's electrons and harmonic phonons from displaced atoms in a supercell", "program": "VASP 6.6.1, with our DFT code for the Born charges and the electronic permittivity; phonopy 4.13.0 to test the phonons; and our own scripts for the force constants", "known_error": "In our tests on tetrahedral group IV, III–V and II–VI semiconductors, 12 slopes near 300 K were typically 12% off measurement, mostly too gentle, and 15 zero-point shifts 40% off (most against the values in Miglio et al., arXiv:2011.12765), mostly too large in size, but other crystals may err far more: in LiH the method missed nearly all of the gap's measured fall from 0 to 300 K."}, "notes": ["The values leave out spin–orbit coupling.", "The remaining notes are on the crystal's structure and ground state.", "A real form can lie above another if it is made at high pressure or temperature. DFT can also misrank two forms, as r²SCAN puts rutile above anatase, and hcp Co above bcc."], "caution": "The crystal's structure or ground state is in some doubt; see the notes after the results.", "structure": {"origin_choice": 2, "cell": {"a": 5.3, "c": 3.97}, "sites": [["W", "2c", 0.25, 0.25, 0.0702], ["O", "2c", 0.25, 0.25, 0.5083], ["O", "4d", 0, 0, 0]], "relaxed_in": "r²SCAN", "starting_structure": "a calculated one from the Materials Project"}, "values": {"slope_at_300_K_meV_per_K": null, "zero_point_shift_meV": null, "shift_at_300_K_meV": null}, "ground_state": {"method": "r²SCAN", "program": "our DFT code", "energy_above_hull_meV_per_atom": 10, "band_gap_eV": 0.94, "band_gap_with_spin_orbit_eV": 0.89, "magnetic_order": "none"}, "notes_on_the_results": {"notes": ["No shift is given. In r²SCAN it has an imaginary phonon, of 11i meV, away from Γ, so there are no harmonic vibrations to average over. That phonon's wave vector is (0, 0, 0.5), in the reciprocal axes of the cell that is given. Anharmonicity, which is left out, may still hold a warm crystal in this structure.", "The remaining notes are on the crystal's structure and ground state.", "The crystal lies 10 meV per atom above another structure of this formula, a measured one (COD 2106293) in space group P-1.", "At its size, the gap in r²SCAN is typically 20 to 40% too narrow, by our tests, and can be under half the real one."]}, "run_times": {"this_property": ["Our DFT code, r²SCAN single point (8 atoms, 200 k-points): 3 s on 4 vCPUs (AMD EPYC).", "Our DFT code, r²SCAN DFPT permittivity and Born charges with their ground state (8 atoms, 200 k-points, 891-point k-mesh for the density and further k-points of its own for the field's response): 76 s on 4 vCPUs (Intel Xeon 6975P-C).", "The learned potential PET-OMAD, relaxation, and quasi-harmonic phonons in supercells (8-atom unit cell): 60 s on 4 vCPUs (Intel Xeon).", "The learned potential PET-MAD, relaxation, and quasi-harmonic phonons in supercells (8-atom unit cell): 78 s on 4 vCPUs (Intel Xeon)."]}}